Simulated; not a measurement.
{"formula": "SrAgP", "space_group": "P6_3/mmc", "property": "point defect", "of": {"defect": "interstitial Sr"}, "method": {"name": "r²SCAN supercell at one k-point, searched from several starting structures in PBEsol, corrected for its size, and set against HSE06's band edges", "program": "VASP 6.6.1, with our DFT code for the band edges and the permittivity, and pydefect 0.10.1 for the correction", "known_error": "This sort of defect wasn't checked systematically, but donors' levels deeper than 0.1 eV were 0.4 eV from measured ones on average, and anion vacancies' 0.6 eV; formation energies were 0.5 eV off for Schottky and Frenkel pairs, nearly all in halides, and a like calculation of neutral oxygen vacancies was 0.8 eV off."}, "notes": ["Charges from +2 to 0 were calculated, in a supercell of 48 atoms whose images lie 11.3 Å apart. There, at one mean-value k-point, away from Γ, VASP relaxed six defect structures with PBEsol, and then, with r²SCAN, the best at each charge that the defect held. A relaxation stops, often at its first step in the second functional, once it is predicted to gain under 4 meV more in the first or 8 meV in the second, and that gain is counted. One that runs out of steps may have up to 50 meV left. The size correction (after Kumagai and Oba) uses a static permittivity of 20 to 24 by axis."], "caution": "Some of these results are doubtful; see the notes after them.", "structure": {"cell": {"a": 4.407, "c": 8.321}, "sites": [["Sr", "2a", 0, 0, 0], ["Ag", "2c", "1/3", "2/3", 0.25], ["P", "2d", "1/3", "2/3", 0.75]], "relaxed_in": "r²SCAN", "starting_structure": "a measured one from the Crystallography Open Database"}, "values": {"host_band_gap_eV": 0.89, "stable_charges": [2, 1, 0], "further_charges_may_be_stable": true, "transition_levels": [{"charges": "+2/+1", "above_valence_band_eV": 0.57, "below_conduction_band_eV": 0.32}, {"charges": "+1/0", "above_valence_band_eV": 0.77, "below_conduction_band_eV": 0.12, "kind": "probably a shallow donor"}], "formation_energy_with_fermi_level_at_valence_band_top_eV": {"+2": 3.69, "+1": 4.26, "0": 5.03}, "formation_energy_with_fermi_level_in_mid_gap_eV": 4.58, "growth_for_these_energies": {"favours_the_defect": "most", "chemical_potentials_from_elements_at_0_K_eV": {"Sr": -0.99}, "in_equilibrium_with": ["solid SrAg₅ from the Materials Project", "solid Sr₃P₂ from the Materials Project"]}, "opposite_growth": {"chemical_potentials_from_elements_at_0_K_eV": {"Sr": -2.44}, "in_equilibrium_with": ["elemental Ag", "solid SrP₃ from the Materials Project"], "adds_to_formation_energy_eV": 1.45}, "unpaired_electrons": {"+2": 0, "+1": 1, "0": 0}}, "ground_state": {"method": "r²SCAN", "program": "our DFT code", "energy_above_hull_meV_per_atom": 0, "magnetic_order": "none"}, "notes_on_the_results": {"notes": ["Aligned by the mean electrostatic potential, HSE06's valence-band top lies 0.28 eV below r²SCAN's, and its conduction-band bottom 0.03 eV above r²SCAN's, whose gap is 0.58 eV with the supercell's settings. Unless it is said below, a deep level stays put while those edges move, so its depth changes by that edge's shift.", "At a charge of +1 and 0 the electron has a wide orbital made of the band's own states, so that electron's energy is counted from the conduction-band bottom, and moves with it from r²SCAN to HSE06.", "At a charge of +2, it has 4 P at 2.85 to 2.95 Å, 1 Ag at 2.93 Å and 3 Sr at 3.14 Å, and one Ag atom has moved 1.7 Å away from it. At a charge of +1, with one unpaired electron and 46% of the atoms' spin on four Sr and one Ag, it has 4 P at 2.87 to 2.99 Å, 1 Ag at 2.96 Å and 3 Sr at 3.07 to 3.12 Å, and one Ag atom has moved 1.7 Å away from it. At a charge of 0, it has 4 P at 2.90 to 3.03 Å, 1 Ag at 2.96 Å and 3 Sr at 3.03 to 3.07 Å, and one Ag atom has moved 1.6 Å away from it.", "From its element at 0 K, whatever else that would form, it costs 0.99 eV less.", "The following capture's numbers are only for information, and aren't settled, since a carrier has a wide orbital, which so small a cell confines. At a charge of +1 the defect can capture a hole from the valence-band top, which frees 0.57 eV. The atoms then move, by 1.5 amu^½ Å in mass-weighted distance, and give 0.15 eV to phonons, so the emission peaks at 0.41 eV. Of that relaxation, 0.08 eV is the correction for the cell's size, mostly for the ions' polarisation beyond it. The motion and its forces are only those within the cell. They relax too little within the cell for the phonons' energy to be told from noise, but by a classical estimate the band is 0.21 eV wide at half its height at 300 K. As it came, that energy is 20 meV, for a Huang–Rhys factor of 7.5, which is only for information. The two states' parabolas cross 0.28 eV up, which is the classical barrier to capture without light. Any error in HSE06's gap passes into these energies.", "No run was made at a negative charge, since the search stops where PBEsol shows no level of the defect's own for more electrons, so such a state isn't ruled out.", "The level (+1/0) is probably shallow, since nearly all of its depth is the correction for the cell's size. The charge +1 is stable by only 0.10 eV, which is within this method's error, so it may not be stable at all. Only its likeliest places were calculated, so a lower one may have been missed. Only the nearest neighbours are listed, so longer bonds may be left out.", "The remaining notes are on the crystal's structure and ground state.", "At its size, the gap in r²SCAN is typically 20 to 40% too narrow, by our tests, and can be under half the real one."]}, "run_times": {"this_property": ["Our DFT code, r²SCAN single point (6 atoms, 75 k-points): 5 s on 4 vCPUs (AMD EPYC).", "Our DFT code, HSE06 single point with band energies (6 atoms, 144 k-points, bands at 1 k-point): 20 s on 16 vCPUs (AMD EPYC).", "Our DFT code, r²SCAN single point with band energies (6 atoms, 196 k-points, bands at 4 k-points): 8 s on 4 vCPUs (AMD EPYC).", "Our DFT code, r²SCAN DFPT Γ-point phonons, permittivity and Born charges with their ground state (6 atoms, 405 k-points, further k-points of its own for the field's response): 49 s on 16 vCPUs (AMD EPYC).", "pydefect, finite-size charge corrections, 8 runs: 2 to 3 s each on 4 vCPUs, summing to 18 s.", "Its runs, timed or not, include those on the perfect crystal, and any on an element, but not those behind its hull of competing phases."]}}